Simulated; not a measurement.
{"formula": "Hg3Se2S", "space_group": "Cc", "property": "band gap", "method": {"name": "HSE06, without phonons or spin–orbit coupling, but for the values that name the coupling", "program": "dft", "known_error": "In our tests HSE06 closed several narrow gaps, of up to 0.3 eV, and an optical one of 0.75 eV. A zero can also be false where the real crystal has a lower symmetry."}, "notes": ["The calculation keeps the crystal's symmetry, so it could miss a gap that needs orbitals or charges to order, or atoms to pair."], "caution": "The crystal's structure or ground state is in some doubt; see the notes after the results.", "values": {"band_gap_eV": 0.0, "band_gap_with_spin_orbit_eV": 0.0}, "structure": {"cell": {"a": 7.42, "b": 12.857, "c": 7.419, "beta": 109.44}, "sites": [["Hg", "4a", 0, 0.0778, 0], ["Hg", "4a", 0.0017, 0.2431, 0.5148], ["Hg", "4a", 0.0131, 0.4165, 0.0179], ["Se", "4a", 0.3795, 0.0848, 0.1369], ["Se", "4a", 0.3805, 0.2529, 0.6354], ["S", "4a", 0.3791, 0.4192, 0.1351]], "relaxed_in": "r²SCAN+rVV10", "starting_structure": "a calculated one from the Alexandria database"}, "ground_state": {"method": "r²SCAN+rVV10", "program": "dft", "energy_above_hull_meV_per_atom": 32, "band_gap_eV": 0.0, "band_gap_with_spin_orbit_eV": 0.0, "magnetic_order": "none"}, "notes_on_the_results": {"notes": ["The bands touch, cross or nearly do, so any gap is under 0.05 eV.", "The band edges aren't followed once the gap has closed, so how far the bands overlap or have crossed is unknown.", "When HSE06 is made self-consistent with spin–orbit coupling, any gap is still under 0.05 eV.", "The remaining notes are on the crystal's structure and ground state.", "The ground state's bands, in r²SCAN+rVV10, touch or overlap only slightly, and that functional can close a real gap."]}, "run_times": {"this_property": ["HSE06 single point (12 atoms, 60 k-points): 3.1 min on 16 vCPUs (AMD EPYC).", "HSE06+SOC single point (12 atoms, 60 k-points): 16 min on 32 vCPUs (AMD EPYC).", "Together these used 9.3 vCPU-hours."]}}